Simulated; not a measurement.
{"material": "Pt3Sb", "space_group": "I4/mmm (139)", "method": "Plane-wave PAW DFT in our DFT code, on a perfect, fully ordered crystal, which may really be disordered, or stable only at another pressure or temperature. The main method, r²SCAN, relaxed it at 0 K within its space group, and searched its primitive cell for a lower electronic or magnetic state. Its Fermi surface is in r²SCAN, PBEsol, LAK (the meta-GGA of Lebeda, Aschebrock and Kümmel), HSE06 and r²SCAN with spin–orbit coupling, all from that structure and any moments, with no further search. Spin–orbit coupling is left out unless it's named. The interpolated bands were cut into sheets at a row of energies, for a thermal mean at 295 K, and Chambers's formula was summed over the electrons' semiclassical orbits on them, without magnetic breakdown. Except in any section on phonons, the scattering isn't calculated. Every state is assumed to have either the same mean free path λ or the same relaxation time, whose size then cancels from the weak-field Hall coefficient.", "definitions": "The Hall tensor R is that of E = (R B) × J, and is negative for electrons. Its mean is a third of its trace. The Hall density is 1/|eR|, from that mean, and counts the carriers only for a single round pocket. ρλ is the resistivity times an equal path, and its mean is that of the mean conductivity. The Hall mobility is the size of the mean R over the mean resistivity, so in an anisotropic metal it mixes directions. It's left out where the anisotropy is extreme, or puts it above the mobility for every choice of axes. The ballistic conductance is per area of the named plane. x lies along a, y in the plane of a and b, and z at right angles to both.", "tests": "Our tests, as shares of a Hall tensor's largest component (or of 0.5e-10 m³/C, if that is more), for assumed scattering: in the main method, finer meshes and sheets moved about 4,000 metals' tensors at 0 K by a median 0.3%, about one in 100 by over 10%, and the worst by 56%. Our own sum over the triangles stands in for the orbits where the usual sheets failed, where ρλ differs over tenfold between directions, or where the tensors at 0 and 295 K lie very far apart. In PBEsol, VASP with BoltzTraP2 repeated 131 cells of up to 8 atoms within a median 2.5% for equal paths and 5% for equal times, though a tenth were over about 20% off, and the worst 73%. The finer settings moved the mean transverse magnetoresistance at 100 T nm by a median 0.3% of itself and up to 20%, where it's over 0.001%. HSE06's k-mesh is twice as coarse as the others', and neither it nor the phonons' meshes were tested.", "lab_check": "Our Hall coefficients missed their lab check, which was fixed beforehand for equal paths. In 15 nonmagnetic compounds at room temperature, two of them silicides and none an aluminide, the main method's differed from the measured ones by a median 59%, with one sign wrong, and 5 of 14 elements' signs were wrong too. For equal times the compounds' differed by 57%, with no sign wrong. With the phonons' own scattering they differed by 39%, with no sign wrong, in the 14 that gave a value. Most of the measurements are of films or were read off figures, and three doubtful ones were left out. Other studies of three of our worst misses, which we looked for only afterwards, differ from those used by up to tenfold and lie nearer to ours, so these figures may overstate our errors up to twofold.", "series": ["The Pt–Sb system: Hall coefficients"], "doubts": ["Some of these results are doubtful; see the notes after them."], "with_the_phonons'_scattering": "Its phonons weren't calculated, so its stability is unchecked too.", "Hall_coefficient_at_295_K_for_assumed_scattering_1e-10_m3_C": {"r²SCAN": {"equal_mean_free_paths": {"field along a": 17.9, "field along c": 9.32, "mean": 15.0}, "equal_relaxation_times": {"field along a": 21.0, "field along c": 17.6, "mean": 19.9}}, "PBEsol": {"equal_mean_free_paths": {"field along a": 9.58, "field along c": 8.5, "mean": 9.22}, "equal_relaxation_times": {"field along a": 18.8, "field along c": 21.1, "mean": 19.5}}, "LAK": {"equal_mean_free_paths": {"field along a": 21.0, "field along c": 8.87, "mean": 17.0}, "equal_relaxation_times": {"field along a": 22.6, "field along c": 14.3, "mean": 19.8}}, "HSE06": {"equal_mean_free_paths": {"field along a": 19.9, "field along c": 9.07, "mean": 16.3}, "equal_relaxation_times": {"field along a": 22.2, "field along c": 14.1, "mean": 19.5}}, "r²SCAN with spin–orbit coupling": {"equal_mean_free_paths": {"field along a": 7.06, "field along c": 8.3, "mean": 7.47}, "equal_relaxation_times": {"field along a": 5.34, "field along c": 15.4, "mean": 8.7}}}, "its_mean_for_equal_paths": {"sign": "All 5 methods with a value have it positive, though they share that assumption.", "range_across_methods_1e-10_m3_C": 9.53, "as_percent_of_their_mean_size": 73.0}, "from_that_mean": {"r²SCAN": {"sign": "as of holes", "Hall_density_1e22_per_cm3": 0.415, "Hall_density_per_atom": 0.0697, "Hall_mobility_for_each_nm_of_path_cm2_V_s": 2.81}, "PBEsol": {"sign": "as of holes", "Hall_density_1e22_per_cm3": 0.677, "Hall_density_per_atom": 0.114, "Hall_mobility_for_each_nm_of_path_cm2_V_s": 1.73}, "LAK": {"sign": "as of holes", "Hall_density_1e22_per_cm3": 0.367, "Hall_density_per_atom": 0.0618, "Hall_mobility_for_each_nm_of_path_cm2_V_s": 3.2}, "HSE06": {"sign": "as of holes", "Hall_density_1e22_per_cm3": 0.383, "Hall_density_per_atom": 0.0644, "Hall_mobility_for_each_nm_of_path_cm2_V_s": 3.07}, "r²SCAN with spin–orbit coupling": {"sign": "as of holes", "Hall_density_1e22_per_cm3": 0.835, "Hall_density_per_atom": 0.14, "Hall_mobility_for_each_nm_of_path_cm2_V_s": 1.29}}, "by_band_in_r²SCAN_for_equal_paths": {"about": "The bands near the Fermi level, upwards in energy, but for those with next to no part. Two that a screw axis sticks together on a face of the zone count as one.", "bands": [{"percent_of_the_conductivity": 6.3, "part_of_the_mean_Hall_coefficient_1e-10_m3_C": 5.81}, {"percent_of_the_conductivity": 15.8, "part_of_the_mean_Hall_coefficient_1e-10_m3_C": 11.7}, {"percent_of_the_conductivity": 32.4, "part_of_the_mean_Hall_coefficient_1e-10_m3_C": 3.64}, {"percent_of_the_conductivity": 45.4, "part_of_the_mean_Hall_coefficient_1e-10_m3_C": -5.79}, {"percent_of_the_conductivity": 0.1, "part_of_the_mean_Hall_coefficient_1e-10_m3_C": -0.343}]}, "magnetoresistance": {"about": "The rise of the resistivity in a field, in % and to no finer than 0.001, for equal paths. It depends only on the field times the path. A mean is over fields and currents along x, y and z. These values have no lab check.", "transverse_mean": {"r²SCAN": {"100 T nm": 1.0, "1000 T nm": 49.0}, "PBEsol": {"100 T nm": 1.2, "1000 T nm": 53.0}, "LAK": {"100 T nm": 0.99, "1000 T nm": 48.0}, "HSE06": {"100 T nm": 1.0, "1000 T nm": 49.0}, "r²SCAN with spin–orbit coupling": {"100 T nm": 1.2, "1000 T nm": 53.0}}, "longitudinal_mean": {"r²SCAN": {"100 T nm": 0.22, "1000 T nm": 6.0}, "PBEsol": {"100 T nm": 0.27, "1000 T nm": 7.5}, "LAK": {"100 T nm": 0.2, "1000 T nm": 5.0}, "HSE06": {"100 T nm": 0.2, "1000 T nm": 5.5}, "r²SCAN with spin–orbit coupling": {"100 T nm": 0.19, "1000 T nm": 4.2}}, "in_r²SCAN_at_100_T_nm": {"field along x": {"current along x": 0.1, "current along y": 0.27, "current along z": 1.6}, "field along y": {"current along x": 0.27, "current along y": 0.1, "current along z": 1.6}, "field along z": {"current along x": 1.2, "current along y": 1.2, "current along z": 0.46}}}, "Fermi_surface": {"r²SCAN": {"rho_lambda_1e-16_ohm_m2": {"along a": 39.9, "along c": 171.0, "mean": 53.6}, "mean_speed_1e5_m_s": 4.74, "ballistic_conductance_1e15_S_m2": {"(001)": 0.0587, "(100)": 0.164, "(110)": 0.167, "(101)": 0.162, "(111)": 0.166}}, "PBEsol": {"rho_lambda_1e-16_ohm_m2": {"along a": 39.9, "along c": 159.0, "mean": 53.2}, "mean_speed_1e5_m_s": 4.39, "ballistic_conductance_1e15_S_m2": {"(001)": 0.0597, "(100)": 0.166, "(110)": 0.167, "(101)": 0.163, "(111)": 0.166}}, "LAK": {"rho_lambda_1e-16_ohm_m2": {"along a": 39.3, "along c": 178.0, "mean": 53.0}, "mean_speed_1e5_m_s": 4.84, "ballistic_conductance_1e15_S_m2": {"(001)": 0.0591, "(100)": 0.165, "(110)": 0.17, "(101)": 0.163, "(111)": 0.169}}, "HSE06": {"rho_lambda_1e-16_ohm_m2": {"along a": 39.4, "along c": 176.0, "mean": 53.1}, "mean_speed_1e5_m_s": 5.79, "ballistic_conductance_1e15_S_m2": {"(001)": 0.0603, "(100)": 0.166, "(110)": 0.17, "(101)": 0.163, "(111)": 0.168}}, "r²SCAN with spin–orbit coupling": {"rho_lambda_1e-16_ohm_m2": {"along a": 44.3, "along c": 155.0, "mean": 58.1}, "mean_speed_1e5_m_s": 3.28, "ballistic_conductance_1e15_S_m2": {"(001)": 0.0703, "(100)": 0.145, "(110)": 0.157, "(101)": 0.143, "(111)": 0.155}}}, "at_0_K": {"Hall_coefficient_1e-10_m3_C": {"r²SCAN": {"equal_mean_free_paths": {"field along a": 19.5, "field along c": 9.52, "mean": 16.1}, "equal_relaxation_times": {"field along a": 21.5, "field along c": 17.9, "mean": 20.3}}, "PBEsol": {"equal_mean_free_paths": {"field along a": 17.4, "field along c": 10.4, "mean": 15.1}, "equal_relaxation_times": {"field along a": 21.0, "field along c": 22.0, "mean": 21.3}}, "LAK": {"equal_mean_free_paths": {"field along a": 21.8, "field along c": 8.89, "mean": 17.5}, "equal_relaxation_times": {"field along a": 23.0, "field along c": 14.5, "mean": 20.2}}, "HSE06": {"equal_mean_free_paths": {"field along a": 20.3, "field along c": 9.08, "mean": 16.6}, "equal_relaxation_times": {"field along a": 22.5, "field along c": 14.2, "mean": 19.7}}, "r²SCAN with spin–orbit coupling": {"equal_mean_free_paths": {"field along a": 13.8, "field along c": 8.34, "mean": 12.0}, "equal_relaxation_times": {"field along a": 4.98, "field along c": 15.5, "mean": 8.47}}}, "largest_change_of_a_component_with_finer_meshes_and_sheets_in_r²SCAN": {"equal_mean_free_paths": {"1e-10_m3_C": 0.009, "percent_of_the_largest_component": 0.0}, "equal_relaxation_times": {"1e-10_m3_C": 0.046, "percent_of_the_largest_component": 0.2}}}, "copper_calculated_likewise": {"Hall_coefficient_at_295_K_1e-10_m3_C": {"with_the_phonons'_scattering": {"r²SCAN": -0.399, "PBEsol": -0.389, "RPBE": -0.477}, "equal_mean_free_paths": {"r²SCAN": -0.357, "PBEsol": -0.358, "LAK": -0.35, "HSE06": -0.375}, "equal_relaxation_times": {"r²SCAN": -0.452, "PBEsol": -0.453, "LAK": -0.444, "HSE06": -0.472}}, "transverse_magnetoresistance_at_100_T_nm_percent": {"r²SCAN": 0.027, "PBEsol": 0.027, "LAK": 0.027, "HSE06": 0.028}}, "structure_in_r²SCAN": {"conventional_cell": {"lengths_A": [3.952, 3.952, 17.22], "angles_deg": [90.0, 90.0, 90.0]}, "primitive_vectors_A": [[-1.976, 1.976, 8.61], [1.976, -1.976, 8.61], [1.976, 1.976, -8.61]], "fractional_sites": [["Pt", 0.5, 0.0, 0.5], ["Pt", 0.0, 0.5, 0.5], ["Pt", 0.75, 0.25, 0.5], ["Pt", 0.25, 0.75, 0.5], ["Pt", 0.1135, 0.1135, 0.0], ["Pt", 0.8865, 0.8865, 0.0], ["Sb", 0.3641, 0.3641, 0.0], ["Sb", 0.6359, 0.6359, 0.0]]}, "notes_on_the_results": {"doubts": ["In r²SCAN its ρλ differs 4.3-fold between directions, so a polycrystal's Hall coefficient can lie far from this mean."]}, "run_times": ["relaxation of the crystal in our DFT code, with no result as it ran out of memory: 357 s on 32 vCPUs (AMD EPYC).", "r²SCAN relaxation of the crystal, with a search for lower electronic states, in our DFT code (8 atoms): 81 s on one H100.", "r²SCAN Fermi sheets at 295 K, with their orbits in a magnetic field, in our DFT code (8 atoms): 93 s on 16 vCPUs (Intel Xeon).", "r²SCAN Fermi sheets at 0 K, with their orbits in a magnetic field, in our DFT code, 2 runs (8 atoms): 62 to 268 s each on 16 vCPUs (AMD EPYC 9755, Intel Xeon).", "PBEsol Fermi sheets at 295 K, with their orbits in a magnetic field, in our DFT code (8 atoms): 70 s on 16 vCPUs (Intel Xeon).", "PBEsol Fermi sheets at 0 K, with their orbits in a magnetic field, in our DFT code (8 atoms): 52 s on 16 vCPUs (Intel Xeon).", "LAK Fermi sheets at 295 K, with their orbits in a magnetic field, in our DFT code (8 atoms): 156 s on 16 vCPUs (Intel Xeon).", "LAK Fermi sheets at 0 K, with their orbits in a magnetic field, in our DFT code (8 atoms): 112 s on 16 vCPUs (Intel Xeon).", "HSE06 Fermi sheets at 295 K, with their orbits in a magnetic field, in our DFT code (8 atoms): 184 s on 16 vCPUs (Intel Xeon).", "HSE06 Fermi sheets at 0 K, with their orbits in a magnetic field, in our DFT code (8 atoms): 202 s on 16 vCPUs (AMD EPYC 9755).", "r²SCAN with spin–orbit coupling Fermi sheets at 295 K, with their orbits in a magnetic field, in our DFT code (8 atoms): 305 s on 16 vCPUs (Intel Xeon).", "r²SCAN with spin–orbit coupling Fermi sheets at 0 K, with their orbits in a magnetic field, in our DFT code (8 atoms): 147 s on 16 vCPUs (AMD EPYC)."]}